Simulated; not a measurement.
{"formula": "BaCoNiAs2", "space_group": "I-4m2", "property": "Bader charges", "method": {"name": "r²SCAN, with Bader's analysis of the density", "program": "our DFT code", "known_error": "In our tests on over 100 crystals, our DFT code's and VASP's mean charges of an element differed by 0.01 e in the median, and by about 0.3 e at most, in perchlorates, where our DFT code's match a calculation with all the electrons."}, "notes": ["A Bader charge is not an oxidation state: in a salt it's usually smaller, and in an alloy it also counts how the atoms share the space.", "Our own script averages the atoms' charges, and gives any maximum of the density on a bond between two like atoms of a non-metal or metalloid to those atoms.", "Electrons between the atoms, as in an electride, count as an atom's unless the density has a maximum there.", "The remaining notes are on the crystal's structure and ground state.", "r²SCAN can give a metal moments that are too large, or that the real one lacks, and can choose the wrong order."], "structure": {"cell": {"a": 3.979, "c": 12.597}, "sites": [["Ba", "2a", 0, 0, 0], ["Co", "2c", 0, 0.5, 0.25], ["Ni", "2d", 0, 0.5, 0.75], ["As", "4e", 0, 0, 0.3488]], "relaxed_in": "r²SCAN", "starting_structure": "a calculated one from the Open Quantum Materials Database"}, "values": {"mean_charges_e": {"Ba": 1.3, "Co": 0.25, "Ni": 0.03, "As": -0.79}, "mean_basin_volumes_Å3": {"Ba": 25.8, "Co": 13.1, "Ni": 13.5, "As": 23.7}}, "ground_state": {"method": "r²SCAN", "program": "our DFT code", "energy_above_hull_meV_per_atom": 0, "magnetic_order": "antiferromagnetic"}, "run_times": {"this_property": ["Our DFT code, r²SCAN single point with Bader charges (10 atoms, 512 k-points, spin-polarised): 3.0 min on 16 vCPUs (AMD EPYC)."]}}